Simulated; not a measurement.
{"formula": "Ba2Pd2SbAs", "space_group": "P-6m2", "property": "plasma frequency and Fermi velocity", "method": {"name": "r²SCAN+rVV10", "program": "The DFT code and BoltzTraP2 26.3.1", "known_error": "In our tests on 28 metals, its plasma frequencies missed the measured ones by 13% in the median and were mostly too high, most of all in the magnets Fe and FeSn, at 1.7 and 2.6 times the measured."}, "notes": ["BoltzTraP2 interpolated the bands from 288 irreducible k-points. The sums over the Fermi surface are at 300 K, without spin–orbit coupling. The plasma frequency is Drude's, unscreened. All electrons are taken to have one mean free path λ, which isn't calculated. Correlations that make electrons heavier are left out."], "structure": {"cell": {"a": 4.47, "c": 9.648}, "sites": [["Ba", "2g", 0, 0, 0.233], ["Pd", "1c", "1/3", "2/3", 0], ["Pd", "1f", "2/3", "1/3", 0.5], ["Sb", "1d", "1/3", "2/3", 0.5], ["As", "1e", "2/3", "1/3", 0]], "relaxed_in": "r²SCAN+rVV10", "starting_structure": "a calculated one from the Open Quantum Materials Database"}, "values": {"plasma_frequency_eV": 4.23, "rms_fermi_velocity_1e5_m_per_s": 5.05, "resistivity_times_mean_free_path_1e-16_ohm_m2": 18.3, "lowest_plasma_frequency_eV": 0.79, "highest_plasma_frequency_eV": 5.14, "resistivity_times_mean_free_path_along_best_axis_1e-16_ohm_m2": 12.6, "resistivity_times_mean_free_path_along_worst_axis_1e-16_ohm_m2": 184}, "ground_state": {"method": "r²SCAN+rVV10", "program": "dft", "energy_above_hull_meV_per_atom": 14, "magnetic_order": "none"}, "notes_on_the_results": {"notes": ["The plasma frequency is 5.14 eV in the ab plane and 0.79 along c, with a root mean square of 4.23. On their own k-mesh, these sums have 0.75 states per eV and atom at the Fermi level.", "The resistivity times λ is 12.6 × 10⁻¹⁶ Ω m² in the ab plane and 184 along c, with a harmonic mean of 18.3."]}, "run_times": {"this_property": ["r²SCAN+rVV10 single point with band energies, 2 runs (6 atoms, 324 k-points): 18 s (bands at 48 k-points) and 25 s (bands at 108 k-points) on 4 vCPUs (AMD EPYC).", "r²SCAN+rVV10 single point with band energies, 3 runs (6 atoms, 324 k-points): from 8 s (bands at 288 k-points) to 18 s (bands at 320 k-points) on 16 vCPUs (AMD EPYC), summing to 40 s.", "BoltzTraP2, band interpolation and Boltzmann transport, 3 runs (6 atoms, 4 bands): from 5 s (48 irreducible k-points) to 6 s (288 irreducible k-points) on 4 vCPUs (AMD EPYC), summing to 17 s.", "Together these used 15 vCPU-minutes."]}}